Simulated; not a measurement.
{"formula": "Sr3AlSb3", "space_group": "Cmce", "property": "surface energy and band edges", "of": {"face": "(2 0 1)", "termination": "Sr, with Sb at 0.31 Å, Sr at 2.11 Å, Sb at 2.30 Å, Al at 2.52 Å, Sr at 2.73 Å, Sb at 3.05 Å and Sr at 4.07 Å beneath it as cut"}, "method": {"name": "r²SCAN+rVV10 on a slab, with HSE06 for the band edges that are marked so", "program": "dft", "known_error": "In our tests on ten faces, ionisation energies were on average 0.4 eV off in HSE06 and 0.8 in r²SCAN, and up to 1.1 and 1.7 too low (MgO), and seven faces' affinities 0.3 and 0.4 eV off on average, and up to 0.9 and 1.2; the surface energy is untested."}, "notes": ["The cut isn't flat, but goes round some atoms.", "The cut breaks 12.0 Sr–Sb (3.33 to 3.37 Å) bonds per nm², for the two new faces together.", "The slab is bare and stoichiometric. A learned potential (PET-OMat) chose its cut and starting positions, from which r²SCAN+rVV10 relaxed it, with its middle held. A reconstruction may have been missed.", "The remaining notes are on the crystal's structure and ground state.", "Without spin–orbit coupling, a narrow gap in r²SCAN+rVV10 of a compound of Sb, Te, Hg or Tl can be too wide as well as too narrow.", "With spin–orbit coupling a gap in r²SCAN+rVV10 is usually too narrow, so it needn't be nearer the real one than the gap without."], "caution": "The crystal's structure or ground state is in some doubt; see the notes after the results.", "values": {"surface_energy_J_per_m2": 0.69, "ionisation_energy_eV": 3.61, "electron_affinity_eV": 2.82, "ionisation_energy_hse06_eV": 3.73, "electron_affinity_hse06_eV": 2.7, "gap_at_face_eV": 0.8, "tensile_surface_stress_averaged_over_directions_N_per_m": 0.4, "outer_atoms_move_out_from_slab_middle_A": {"Sr": -0.29}}, "structure": {"cell": {"a": 20.419, "b": 6.906, "c": 13.525}, "sites": [["Sr", "8f", 0, 0.1888, 0.1466], ["Sr", "16g", 0.1758, 0.1968, 0.8702], ["Al", "8d", 0.4138, 0, 0], ["Sb", "8f", 0, 0.2126, 0.3929], ["Sb", "16g", 0.1605, 0.2114, 0.6223]], "relaxed_in": "r²SCAN+rVV10", "starting_structure": "a calculated one from the Materials Project", "slab": {"atoms": 84, "thickness_A": 24.4, "surface_cell": {"a": 6.91, "b": 17.29, "gamma": 78.5}}}, "ground_state": {"method": "r²SCAN+rVV10", "program": "dft", "energy_above_hull_meV_per_atom": 0, "magnetic_order": "none"}, "notes_on_the_results": {"notes": ["The values leave out spin–orbit coupling, which takes the crystal's gap from 0.80 to 0.62 eV, and can move both band edges.", "The remaining notes are on the crystal's structure and ground state.", "The ground state's band edges weren't searched for again with spin–orbit coupling, so its gap with that may be too wide."]}, "run_times": {"this_property": ["The learned potential PET-OMat, first guess at the structure, which DFT may not use (28 atoms): 10 s on 4 vCPUs (AMD EPYC).", "The learned potential PET-OMat, screening and relaxations of candidate slabs, 4 runs: from 31 s (at most 128 atoms, 1 face) to 6.0 min (at most 128 atoms, 13 faces) on 16 vCPUs (AMD EPYC), summing to 10 min.", "r²SCAN+rVV10 relaxation in a fixed cell, 2 runs (28 atoms, cell with vacuum): 24 s (8 k-points, 5 steps) and 35 s (16 k-points, 4 steps) on 16 vCPUs (AMD EPYC).", "r²SCAN+rVV10 single point, 4 runs (28 atoms): from 34 s (45 k-points) to 2.9 min (15 k-points, cell with vacuum) on 4 vCPUs, summing to 5.9 min.", "r²SCAN+rVV10 relaxation in a fixed cell, 4 runs (cell with vacuum): from 55 s (56 atoms, 8 k-points, 4 steps) to 6.3 min (84 atoms, 8 k-points, 4 steps) on 16 vCPUs, summing to 9.8 min.", "r²SCAN+rVV10 single point, 7 runs: from 14 s (28 atoms, 9 k-points, cell with vacuum) to 1.9 min (84 atoms, 10 k-points, cell with vacuum) on 16 vCPUs, summing to 5.7 min.", "r²SCAN+rVV10 single point (28 atoms, 6 k-points, cell with vacuum): 42 s on 4 vCPUs (Intel Xeon).", "r²SCAN+rVV10 single point with band energies, 5 runs: from 13 s (28 atoms, 24 k-points, bands at 1 k-point) to 5.1 min (84 atoms, 10 k-points, bands at 15 k-points, cell with vacuum) on 16 vCPUs, summing to 9.8 min.", "HSE06 single point (28 atoms, 6 k-points): 14 s on 32 vCPUs (Intel Xeon).", "HSE06 single point, 3 runs (cell with vacuum): from 1.7 min (28 atoms, 6 k-points) to 6.7 min (56 atoms, 3 k-points) on 16 vCPUs (Intel Xeon), summing to 11 min.", "Together these used 13 vCPU-hours.", "These runs were for 3 cuts of its faces together."]}}